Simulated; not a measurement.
{"formula": "Pd3Pt2Au4", "space_group": "C2/m", "property": "plasma frequency and Fermi velocity", "method": {"name": "r²SCAN", "program": "The DFT code and BoltzTraP2 26.3.1", "known_error": "In our tests on 28 metals, its plasma frequencies missed the measured ones by 13% in the median and were mostly too high, most of all in the magnets Fe and FeSn, at 1.7 and 2.6 times the measured."}, "notes": ["BoltzTraP2 interpolated the bands from 9362 irreducible k-points. The sums over the Fermi surface are at 300 K, without spin–orbit coupling. The plasma frequency is Drude's, unscreened. All electrons are taken to have one mean free path λ, which isn't calculated. Correlations that make electrons heavier are left out."], "structure": {"cell": {"a": 9.466, "b": 2.831, "c": 11.663, "beta": 111.96}, "sites": [["Pd", "2a", 0, 0, 0], ["Pd", "4i", 0.111, 0, 0.4393], ["Pt", "4i", 0.4432, 0, 0.7792], ["Au", "4i", 0.2205, 0, 0.8872], ["Au", "4i", 0.3364, 0, 0.3405]], "relaxed_in": "r²SCAN", "starting_structure": "a calculated one from the Alexandria database"}, "values": {"plasma_frequency_eV": 5.26, "rms_fermi_velocity_1e5_m_per_s": 4.96, "resistivity_times_mean_free_path_1e-16_ohm_m2": 10.6, "lowest_plasma_frequency_eV": 4.55, "highest_plasma_frequency_eV": 5.74, "resistivity_times_mean_free_path_along_best_axis_1e-16_ohm_m2": 7.91, "resistivity_times_mean_free_path_along_worst_axis_1e-16_ohm_m2": 12.9}, "ground_state": {"method": "r²SCAN", "program": "dft", "energy_above_hull_meV_per_atom": 57, "magnetic_order": "none"}, "notes_on_the_results": {"notes": ["The plasma frequency is 5.74 eV along b, 5.41 at 10° from the normal to the bc plane and 4.55 at 10° from c, with a root mean square of 5.26. On their own k-mesh, these sums have 0.69 states per eV and atom at the Fermi level.", "The resistivity times λ is 7.91 × 10⁻¹⁶ Ω m² along b, 12.5 at 5° from the normal to the ab plane and 12.9 at 5° from a, with a harmonic mean of 10.6."]}, "run_times": {"this_property": ["r²SCAN single point with band energies, 23 runs (9 atoms, 405 k-points): from 13 s (bands at 157 k-points) to 26 s (bands at 851 k-points) on 16 vCPUs, summing to 7.9 min.", "BoltzTraP2, band interpolation and Boltzmann transport, 4 runs (9 atoms, 14 bands): from 17 s (434 irreducible k-points) to 57 s (2,998 irreducible k-points) on 4 vCPUs (Intel Xeon), summing to 1.9 min.", "BoltzTraP2, band interpolation and Boltzmann transport (9 atoms, 14 bands, 9,362 irreducible k-points): 4.2 min on 32 vCPUs (Intel Xeon).", "Together these used 4.5 vCPU-hours."]}}